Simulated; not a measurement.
{"formula": "Ca3LuTi4O12", "space_group": "Pm", "property": "electric field gradients and quadrupole couplings", "method": {"name": "r²SCAN+U (U = 1.4 eV on Ti)", "program": "dft", "known_error": "In our tests on 74 crystals, none a known magnet or with a U, 83 quadrupole couplings lay typically 10% from the measured ones, but small ones can be far off, and in four salts with nearly degenerate d orbitals Fe's Mössbauer splittings were mostly 1.6 to 3 times too large."}, "notes": ["The gradients are for atoms at rest. Vzz is the tensor's principal value of largest size. A coupling is the size of eQVzz/h, for the isotope's tabulated quadrupole moment Q (Stone, IAEA, INDC(NDS)-0833, 2021). A site's number counts its element's sites in the structure's order.", "Spin–orbit coupling is left out, which can move the gradients at and beside Lu. In our tests it moved some heavy elements' by next to nothing, and Bi's in Bi₂Se₃ by over half.", "The gradients are those of the magnetic state, whose order, uneven filling of the orbitals or slight distortion can give a site a gradient or an asymmetry that the structure's symmetry forbids. Where it makes a site's atoms differ, the largest is given. An NQR line leaves out the hyperfine field of that order, which would split it.", "The remaining notes are on the crystal's structure and ground state.", "r²SCAN+U can choose the wrong magnetic order, or give one to a crystal that really has none."], "caution": "Some of these results are doubtful; see the notes after them.", "values": {"sites": {"Ca1": {"Vzz_1e21_V_per_m2": -2.22, "asymmetry": 0.36, "isotope": "43Ca", "quadrupole_coupling_size_MHz": 2.19, "highest_NQR_line_MHz": 0.462}, "Ca2": {"Vzz_1e21_V_per_m2": -2.41, "asymmetry": 0.08, "isotope": "43Ca", "quadrupole_coupling_size_MHz": 2.38, "highest_NQR_line_MHz": 0.509}, "Ca3": {"Vzz_1e21_V_per_m2": -2.23, "asymmetry": 0.12, "isotope": "43Ca", "quadrupole_coupling_size_MHz": 2.2, "highest_NQR_line_MHz": 0.471}, "Lu": {"Vzz_1e21_V_per_m2": -13.3, "asymmetry": 0.25, "isotope": "175Lu", "quadrupole_coupling_size_MHz": 1124, "highest_NQR_line_MHz": 239}, "Ti1": {"Vzz_1e21_V_per_m2": -1.17, "asymmetry": 0.46, "Vzz_axis": "at 40° to its shortest bond (to O)", "isotope": "49Ti", "quadrupole_coupling_size_MHz": 6.99, "highest_NQR_line_MHz": 1.47}, "Ti2": {"Vzz_1e21_V_per_m2": -2.1, "asymmetry": 0.46, "Vzz_axis": "at 51° to its shortest bond (to O)", "isotope": "49Ti", "quadrupole_coupling_size_MHz": 12.6, "highest_NQR_line_MHz": 2.63}, "O1": {"Vzz_1e21_V_per_m2": 1.59, "asymmetry": 0.62, "isotope": "17O", "quadrupole_coupling_size_MHz": 0.987, "highest_NQR_line_MHz": 0.278}, "O2": {"Vzz_1e21_V_per_m2": 1.52, "asymmetry": 0.33, "isotope": "17O", "quadrupole_coupling_size_MHz": 0.941, "highest_NQR_line_MHz": 0.277}, "O3": {"Vzz_1e21_V_per_m2": -1.75, "asymmetry": 0.97, "isotope": "17O", "quadrupole_coupling_size_MHz": 1.09, "highest_NQR_line_MHz": 0.289}, "O4": {"Vzz_1e21_V_per_m2": -1.59, "asymmetry": 0.77, "isotope": "17O", "quadrupole_coupling_size_MHz": 0.985, "highest_NQR_line_MHz": 0.271}, "O5": {"Vzz_1e21_V_per_m2": -2.17, "asymmetry": 0.42, "isotope": "17O", "quadrupole_coupling_size_MHz": 1.34, "highest_NQR_line_MHz": 0.39}, "O6": {"Vzz_1e21_V_per_m2": -1.93, "asymmetry": 0.65, "isotope": "17O", "quadrupole_coupling_size_MHz": 1.19, "highest_NQR_line_MHz": 0.334}, "O7": {"Vzz_1e21_V_per_m2": -2.4, "asymmetry": 0.19, "isotope": "17O", "quadrupole_coupling_size_MHz": 1.49, "highest_NQR_line_MHz": 0.443}, "O8": {"Vzz_1e21_V_per_m2": 1.61, "asymmetry": 0.11, "isotope": "17O", "quadrupole_coupling_size_MHz": 0.997, "highest_NQR_line_MHz": 0.298}}}, "structure": {"cell": {"a": 5.33, "b": 7.625, "c": 5.49, "beta": 90.19}, "sites": [["Ca", "1a", 0, 0, 0], ["Ca", "1a", 0.4786, 0, 0.4939], ["Ca", "1b", 0.5024, 0.5, 0.5969], ["Lu", "1b", 0.9762, 0.5, 0.111], ["Ti", "2c", 0.4876, 0.2492, 0.0446], ["Ti", "2c", 0.9939, 0.2491, 0.5496], ["O", "1a", 0.5707, 0, 0.0675], ["O", "1a", 0.9057, 0, 0.5718], ["O", "1b", 0.0772, 0.5, 0.5119], ["O", "1b", 0.3822, 0.5, 0.0208], ["O", "2c", 0.1929, 0.2107, 0.2499], ["O", "2c", 0.2923, 0.2069, 0.7481], ["O", "2c", 0.7024, 0.3017, 0.3321], ["O", "2c", 0.7967, 0.3051, 0.8488]], "relaxed_in": "r²SCAN+U (U = 1.4 eV on Ti)", "starting_structure": "a guess, made by putting other elements into another crystal's structure, and relaxing or resizing it with learned potentials"}, "ground_state": {"method": "r²SCAN+U", "program": "dft", "energy_above_hull_meV_per_atom": 2, "magnetic_order": "ferromagnetic"}, "notes_on_the_results": {"notes": ["At Ti1, a coarser mesh of k-points changes the gradient by 10%.", "At Ti2, a coarser mesh of k-points changes the gradient by 7%.", "At Ca1, Ca2, Ca3, Lu, O1, O2, O3, O4, O5, O6, O7 and O8, a coarser mesh of k-points may change the gradient by up to a quarter, or by 0.04 × 10²¹ V/m² where it is small.", "Where the asymmetry is near 1, Vzz's sign and axis say little.", "The remaining notes are on the crystal's structure and ground state.", "The electrons with a U may settle in several states, and this is the lowest that a search found in this cell.", "The ground state's Fermi level lies about 0.6 eV above a gap of about 2.9 eV, with 1 electron between them for every 20 atoms.", "The crystal comes out as a metal with its U, which suits insulators: a U favours moments, and an order of charges or orbitals that would open a gap can be missed."]}, "run_times": {"this_property": ["r²SCAN+U single point with electric field gradients, 2 runs (20 atoms, spin-polarised): 2.3 min (840 k-points) and 4.7 min (392 k-points) on 16 vCPUs."]}}